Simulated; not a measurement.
{"formula": "K3CuPd2F9", "space_group": "C2/m", "property": "relaxed structure and formation energy", "method": {"name": "r²SCAN", "program": "dft", "known_error": "On oxides and halides in our tests, it missed measured formation enthalpies by 0.07 eV per atom and volumes by 1% on average. Its competing phases and elements may have used any of our builds. Put on one zero, their energies agreed within 0.13 meV per atom in nine of ten, but about one magnetic run in fifty ended in another state."}, "notes": ["A learned potential took the relaxation's first steps, and DFT finished it. No distortion of lower symmetry was looked for, except any that an order of spins or orbitals brings, so the crystal may be unstable against one.", "In our tests the cohesive energies of 22 transition metals missed by 0.4 eV per atom on average, and a compound carries its elements' errors in proportion.", "A label such as K1 counts that element's sites, in the structure's order.", "The formation energy is relative to bcc K, fcc Cu, fcc Pd (ferromagnetic in r²SCAN, unlike the real metal; the moments lower that metal by about 10 meV per Pd atom) and F₂ molecules.", "Our list of phases has no other structure of this formula, so none was compared.", "Its gap is called direct or indirect in the zone of the magnetic cell, which is twice as large as the crystal's primitive cell and folds its bands.", "r²SCAN can choose the wrong magnetic order, or give one to a crystal that really has none."], "caution": "Some of these results are doubtful; see the notes after them.", "values": {"formation_energy_eV_per_atom": -2.199, "energy_above_hull_meV_per_atom": 17, "cohesive_energy_eV_per_atom": 3.7, "band_gap_eV": 0.91, "gap_is_direct": false, "least_direct_gap_eV": 0.93, "density_g_per_cm3": 4.25, "volume_Å3_per_atom": 14.69, "magnetic_order": "antiferromagnetic", "kind_of_order_is_decided_in_this_method": true, "net_moment_μB_per_formula_unit": 0.0, "dimensions_of_bonding": 3, "is_polar": false, "nearest_neighbours_Å": {"Cu–F": 1.92, "Pd–F": 2.12, "K–F": 2.8}, "neighbours": {"K1 and K2": "12 F at 2.80 to 3.06 Å [KF₁₂ cuboctahedron]", "Cu": "6 F (4 at 1.92 and 2 at 2.18 Å) [CuF₆ octahedron, uneven bonds]", "Pd": "6 F (3 at 2.12 and 3 at 2.16 Å) [PdF₆ octahedron]", "F1 and F2": "2 Pd at 2.12 to 2.16 Å (180° apart) and 4 K at 2.92 to 2.98 Å", "F3": "1 Pd at 2.12 Å, 1 Cu at 2.18 Å (Pd–F–Cu 175°) and 4 K (1 at 2.80, 2 at 2.92 and 1 at 3.06 Å)", "F4": "1 Cu at 1.92 Å, 1 Pd at 2.16 Å (Cu–F–Pd 175°) and 4 K (2 at 2.94, 1 at 3.03 and 1 at 3.05 Å)"}, "shortest_distances_of_other_pairs_Å": {"K–Pd": 3.57, "K–Cu": 3.62}, "lowest_mixture_of_other_formulas": [{"formula": "KPdF3", "space_group": "Pnma", "share_of_atoms": 0.667, "formation_energy_eV_per_atom": -2.129, "structure_is_from": "our own calculations"}, {"formula": "KCuF3", "space_group": "I4/mcm", "share_of_atoms": 0.333, "formation_energy_eV_per_atom": -2.39, "structure_is_from": "the Materials Project"}], "energy_above_that_mixture_meV_per_atom": 17}, "structure": {"cell": {"a": 10.411, "b": 5.834, "c": 7.261, "beta": 91.98}, "sites": [["K", "2a", 0, 0, 0], ["K", "4i", 0.331, 0, 0.6677], ["Cu", "2c", 0, 0, 0.5], ["Pd", "4i", 0.3373, 0, 0.1758], ["F", "2b", 0, 0.5, 0], ["F", "4e", 0.25, 0.25, 0], ["F", "4i", 0.1761, 0, 0.3455], ["F", "8j", 0.0708, 0.2335, 0.6599]], "relaxed_in": "r²SCAN", "before_relaxation": {"source": "a calculated one from the Alexandria database", "space_group": "P-3m1", "cell": {"a": 5.971, "c": 7.324}, "sites": [["K", "1a", 0, 0, 0], ["K", "2d", "1/3", "2/3", 0.3391], ["Cu", "1b", 0, 0, 0.5], ["Pd", "2d", "1/3", "2/3", 0.8275], ["F", "3e", 0.5, 0, 0], ["F", "6i", 0.1614, 0.8386, 0.66]]}}, "notes_on_the_results": {"notes": ["The hull is built from a list of measured and predicted phases of these elements, in the same method. Most of those were relaxed by a learned potential and then loosely by DFT, which in a few left the potential's cell as it was. Where a further search of such a phase's structure and magnetic order ended lower and lowers the hull, that result counts.", "The crystal's relaxation began in space group P-3m1 with 15 atoms in the primitive cell, and didn't keep that symmetry.", "Through its 6 F, Cu shares corners with 6 Pd. Through its 6 F, Pd shares corners with 3 Cu and 3 Pd (Pd–F–Pd 180°). That count leaves out K.", "The pattern of the opposed spins is in doubt, since the order that was lowest in rougher runs seems to lack a change of structure by which the ground state gained.", "Without a U, the gap in r²SCAN of a compound with moments on an open d shell can be several times too narrow."]}, "run_times": {"relaxation_and_ground_state": ["The learned potential PET-MAD, first guess at the structure, which DFT may not use (15 atoms): 10 s on 4 vCPUs (Intel Xeon).", "r²SCAN single point (15 atoms, 4×4×4 k-mesh, spin-polarised): 3.3 min on 4 vCPUs (Intel Xeon).", "r²SCAN relaxation, 6 runs (spin-polarised): from 12 s (15 atoms, 240 k-points, 6 steps) to 67 s (30 atoms, 90 k-points, 6 steps) on 16 vCPUs (Intel Xeon), summing to 3.8 min.", "r²SCAN single point, 4 runs (15 atoms, 144 k-points, light settings): from 14 s to 29 s (spin-polarised) on 4 vCPUs (Intel Xeon), summing to 89 s.", "r²SCAN single point, 14 runs (spin-polarised): from 13 s (30 atoms, 72 k-points, light settings) to 45 s (30 atoms, 90 k-points) on 16 vCPUs (Intel Xeon), summing to 5.9 min.", "r²SCAN single point with band energies, 3 runs (30 atoms, 90 k-points, spin-polarised): from 19 s (bands at 36 k-points) to 40 s (bands at 20 k-points) on 16 vCPUs, summing to 92 s.", "Together these used 3.3 vCPU-hours."]}}